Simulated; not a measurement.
{"formula": "La3SnO", "space_group": "Pm-3m", "property": "phonon-limited electrical resistivity", "method": {"name": "Harmonic phonons and their coupling to the electrons by linear response in PBEsol, with spin–orbit coupling, and then the Boltzmann equation, whose result our own script scales to the converged plasma energy", "program": "dft", "known_error": "In our tests on 16 heavy metals it gave 0.6 to 1.3 times the measured resistivities, and typically 0.85 times."}, "notes": ["The mesh of phonons stands for a supercell 15 Å wide. The electrons' smearing of 0.4 eV, with which the phonons were calculated, can hide a weak charge-density wave. For the sums over the Fermi surface, the phonons and their coupling were interpolated onto a much denser mesh.", "The wire is a square one along an edge of the cubic cell, whose walls scatter every electron diffusely. Wires in other directions may differ: in our two tests on cubic metals, they gave up to 7% more in NiAl, and about twice as much in ReO₃.", "In our tests on 19 superconductors, which were without spin–orbit coupling, λ in PBEsol missed the value inferred from experiment by a factor of 1.4 on average.", "It's in PBEsol since we don't run r²SCAN's linear response with spin–orbit coupling."], "caution": "Some of these results are doubtful; see the notes after them.", "values": {"resistivity_300K_microohm_cm": 33, "resistivity_rise_300K_percent_per_K": 0.35, "resistivity_77K_microohm_cm": 6.4, "resistivity_of_8nm_wire_along_best_of_three_axes_300K_microohm_cm": 41, "current_weighted_mean_free_path_300K_nm": 3.5, "drude_lifetime_300K_fs": 6.7, "electronic_thermal_conductivity_by_wiedemann_franz_300K_W_per_m_K": 23, "plasma_energy_eV": 4.7, "root_mean_square_fermi_speed_1e6_m_per_s": 0.49, "states_of_both_spins_at_fermi_level_per_eV_per_atom": 0.89, "electron_phonon_coupling_lambda": 0.62, "transport_electron_phonon_coupling": 0.62, "phonon_energy_below_which_half_of_the_transport_coupling_lies_meV": 11, "phonon_energy_below_which_half_of_the_resistivity_at_77K_lies_meV": 10}, "structure": {"cell": {"a": 5.036}, "sites": [["La", "3c", 0, 0.5, 0.5], ["Sn", "1a", 0, 0, 0], ["O", "1b", 0.5, 0.5, 0.5]], "relaxed_in": "r²SCAN+rVV10", "starting_structure": "a calculated one from the Alexandria database"}, "ground_state": {"method": "r²SCAN+rVV10", "program": "dft", "energy_above_hull_meV_per_atom": 0, "magnetic_order": "none"}, "notes_on_the_results": {"notes": ["The values aren't for the structure given, but for the one to which it relaxes again in PBEsol without dispersion forces or spin–orbit coupling, where its volume is 2.8% smaller.", "In μΩ cm, the resistivity is 1207 times the transport coupling, λ_tr, over the square of the plasma energy in eV, times 0.97 for how fully 300 K excites the phonons, and times 1.00 for the rest: the current favours the states that scatter least, and the bands change within kT of the Fermi level. The rise with temperature and the value at 77 K are by Ziman's formula, which at 77 K lay 10 to 80% above the full Boltzmann equation in our tests.", "The mean free path isn't scaled to the converged plasma energy, and its convergence with the mesh for the Fermi surface wasn't checked. With an eighth of the points on the mesh for the Fermi surface, the resistivity comes out 1% lower, and the wire's differs by 1%. The full mesh's density of states is within 3% of the converged one. The phonons' own mesh wasn't refined. The phonons were calculated directly at none of the wavevectors that would double the primitive cell, so an instability there could be missed."]}, "run_times": {"this_property": ["PBEsol single point, 2 runs (5 atoms): 3 s (5×5×5 k-mesh) and 6 s (686 k-points) on 4 vCPUs.", "PBEsol relaxation (5 atoms, 500 k-points, 4 steps): 5 s on 4 vCPUs (AMD EPYC).", "PBEsol+SOC DFPT electron–phonon coupling with its ground state, Boltzmann resistivity and Eliashberg equations (5 atoms, 6×6×6 k-mesh, 3×3×3 q-mesh, 16×16×16 fine k- and q-mesh): 10 min on 60 vCPUs (Intel Xeon).", "Together these used 10 vCPU-hours."]}}